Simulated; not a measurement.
{"formula": "CaIr2", "space_group": "Fd-3m", "property": "plasma frequency and Fermi velocity", "method": {"name": "r²SCAN", "program": "The DFT code and BoltzTraP2 26.3.1", "known_error": "In our tests on 28 metals, its plasma frequencies missed the measured ones by 13% in the median and were mostly too high, most of all in the magnets Fe and FeSn, at 1.7 and 2.6 times the measured."}, "notes": ["BoltzTraP2 interpolated the bands from 73 irreducible k-points. The sums over the Fermi surface are at 300 K, without spin–orbit coupling. The plasma frequency is Drude's, unscreened. All electrons are taken to have one mean free path λ, which isn't calculated. Correlations that make electrons heavier are left out.", "These are the figures of the magnetic order that is given, and can change much with that order.", "The remaining notes are on the crystal's structure and ground state.", "A real form can lie above another if it is made at high pressure or temperature. DFT can also misrank two forms, as r²SCAN puts rutile above anatase, and hcp Co above bcc."], "caution": "The crystal's structure or ground state is in some doubt; see the notes after the results.", "structure": {"origin_choice": 2, "cell": {"a": 7.53}, "sites": [["Ca", "8a", 0.125, 0.125, 0.125], ["Ir", "16d", 0.5, 0.5, 0.5]], "relaxed_in": "r²SCAN", "starting_structure": "a calculated one from the Materials Project"}, "values": {"plasma_frequency_eV": 3.77, "rms_fermi_velocity_1e5_m_per_s": 4.1, "resistivity_times_mean_free_path_1e-16_ohm_m2": 16.0, "spin_polarisation_of_current_percent": 33}, "ground_state": {"method": "r²SCAN", "program": "dft", "energy_above_hull_meV_per_atom": 21, "magnetic_order": "ferromagnetic"}, "notes_on_the_results": {"notes": ["The mean plasma frequency is 3.07 eV for the majority spin and 2.18 eV for the minority spin, which add in squares. In these sums the two spins have 0.30 and 0.28 states per eV and atom, with root-mean-square velocities of 4.63 and 3.43 × 10⁵ m/s. With one relaxation time, the current's spin polarisation is 33%, in favour of the majority spin.", "The remaining notes are on the crystal's structure and ground state.", "The crystal lies 21 meV per atom above another structure of this formula, one built by analogy with a form of MgIr₂, in space group P6_3/mmc.", "DFT often gives a metal weak moments that the real one lacks, so this one's may not be real.", "Spin–orbit coupling takes the ground state's density of states at the Fermi level from 0.61 to 0.90 per eV per atom. So large a change may come from a sharp peak, and is then unreliable.", "Spin–orbit coupling takes the ground state's largest spin moment from 0.22 to 0.10 μB."]}, "run_times": {"this_property": ["r²SCAN single point with band energies, 2 runs (6 atoms, 1,024 k-points, spin-polarised): 15 s (bands at 35 k-points) and 17 s (bands at 73 k-points) on 4 vCPUs (AMD EPYC).", "r²SCAN single point with band energies (6 atoms, 1,024 k-points, bands at 320 k-points, spin-polarised): 10 s on 16 vCPUs (AMD EPYC).", "BoltzTraP2, band interpolation and Boltzmann transport, 2 runs (6 atoms, 18 bands): 15 s (35 irreducible k-points) and 18 s (73 irreducible k-points) on 4 vCPUs (Intel Xeon).", "Together these used 7.0 vCPU-minutes."]}}